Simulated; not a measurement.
{"formula": "NbMn4Fe", "space_group": "F-43m", "property": "altermagnetism and spin splitting", "method": {"name": "r²SCAN", "program": "dft", "known_error": "Its classing of a given order agreed with a second analysis for all 137 antiferromagnets in our tests, so it is as sure as the calculated order and structure."}, "notes": ["The remaining notes are on the crystal's structure and ground state.", "r²SCAN puts the magnetic metals Cr, Fe and Co too low in energy beside many of their compounds, so one that has been made can seem unstable, most of all where that element is among its competing phases.", "r²SCAN can give a metal moments that are too large, or that the real one lacks, and can choose the wrong order."], "caution": "The crystal's structure or ground state is in some doubt; see the notes after the results.", "structure": {"cell": {"a": 6.827}, "sites": [["Nb", "4a", 0, 0, 0], ["Mn", "16e", 0.6233, 0.6233, 0.6233], ["Fe", "4c", 0.25, 0.25, 0.25]], "relaxed_in": "r²SCAN", "starting_structure": "a calculated one from the Alexandria database"}, "values": {"is_altermagnet": false, "largest_spin_moment_within_a_sphere_μB": 3.19}, "ground_state": {"method": "r²SCAN", "program": "dft", "energy_above_hull_meV_per_atom": 161, "magnetic_order": "antiferromagnetic"}, "notes_on_the_results": {"notes": ["In the calculated order, spins are opposed in 2/3 of the Mn–Mn pairs at 2.38 Å and in none at 2.45 Å. The real crystal's pattern can be another.", "It isn't an altermagnet, since a translation takes one spin's atoms to the other's, which makes the two spins' bands the same at every k-point. None of the orders that were searched is one.", "The remaining notes are on the crystal's structure and ground state.", "In its magnetic order, a distortion strains the crystal by up to 0.6% and shifts atoms by up to 0.04 Å, which is averaged out in the structure that is given."]}}